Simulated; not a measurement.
{"formula": "MgSiO3", "space_group": "P2_1/c", "property": "electric field gradients and quadrupole couplings", "method": {"name": "r²SCAN", "program": "dft", "known_error": "In our tests on 74 crystals, 83 quadrupole couplings of various elements lay typically 10% from the measured ones, and within 25% four times in five, though small ones can be far off."}, "notes": ["The gradients are for atoms at rest. Vzz is the tensor's principal value of largest size. A coupling is the size of eQVzz/h, for the isotope's tabulated quadrupole moment Q (Stone, IAEA, INDC(NDS)-0833, 2021). A site's number counts its element's sites in the structure's order.", "The remaining notes are on the crystal's structure and ground state.", "The gap in r²SCAN is typically 20 to 30% too narrow, by our tests."], "caution": "Some of these results are doubtful; see the notes after them.", "structure": {"cell": {"a": 9.375, "b": 8.81, "c": 5.166, "beta": 103.28}, "sites": [["Mg", "4e", 0.2441, 0.0127, 0.4574], ["Mg", "4e", 0.2489, 0.6536, 0.4652], ["Si", "4e", 0.0536, 0.1629, 0.825], ["Si", "4e", 0.4567, 0.159, 0.2527], ["O", "4e", 0.1057, 0.193, 0.1542], ["O", "4e", 0.1239, 0.6604, 0.7474], ["O", "4e", 0.1344, 0.0176, 0.7447], ["O", "4e", 0.3665, 0.6604, 0.1797], ["O", "4e", 0.3769, 0.5009, 0.6979], ["O", "4e", 0.3938, 0.2185, 0.5114]], "relaxed_in": "r²SCAN", "starting_structure": "a measured one from the Crystallography Open Database"}, "values": {"sites": {"Mg1": {"Vzz_1e21_V_per_m2": -2.61, "asymmetry": 0.25, "Vzz_axis": "towards a neighbouring O", "isotope": "25Mg", "quadrupole_coupling_size_MHz": 12.6, "highest_NQR_line_MHz": 3.73}, "Mg2": {"Vzz_1e21_V_per_m2": 0.48, "asymmetry": 0.61, "Vzz_axis": "at 44° to its shortest bond (to O)", "isotope": "25Mg", "quadrupole_coupling_size_MHz": 2.3, "highest_NQR_line_MHz": 0.648}, "Si1": {"Vzz_1e21_V_per_m2": -4.22, "asymmetry": 0.2}, "Si2": {"Vzz_1e21_V_per_m2": -3.79, "asymmetry": 0.55}, "O1": {"Vzz_1e21_V_per_m2": 8.36, "asymmetry": 0.85, "isotope": "17O", "quadrupole_coupling_size_MHz": 5.18, "highest_NQR_line_MHz": 1.4}, "O2": {"Vzz_1e21_V_per_m2": 5.04, "asymmetry": 0.29, "isotope": "17O", "quadrupole_coupling_size_MHz": 3.12, "highest_NQR_line_MHz": 0.92}, "O3": {"Vzz_1e21_V_per_m2": 5.23, "asymmetry": 0.55, "isotope": "17O", "quadrupole_coupling_size_MHz": 3.24, "highest_NQR_line_MHz": 0.922}, "O4": {"Vzz_1e21_V_per_m2": 5.14, "asymmetry": 0.23, "isotope": "17O", "quadrupole_coupling_size_MHz": 3.18, "highest_NQR_line_MHz": 0.946}, "O5": {"Vzz_1e21_V_per_m2": 5.2, "asymmetry": 0.5, "isotope": "17O", "quadrupole_coupling_size_MHz": 3.22, "highest_NQR_line_MHz": 0.924}, "O6": {"Vzz_1e21_V_per_m2": 7.3, "asymmetry": 0.89, "isotope": "17O", "quadrupole_coupling_size_MHz": 4.52, "highest_NQR_line_MHz": 1.22}}}, "ground_state": {"method": "r²SCAN", "program": "dft", "energy_above_hull_meV_per_atom": 0, "magnetic_order": "none"}, "notes_on_the_results": {"notes": ["Where the asymmetry is near 1, Vzz's sign and axis say little."]}, "run_times": {"this_property": ["r²SCAN single point with electric field gradients (40 atoms, 96 k-points): 21 s on 16 vCPUs (Intel Xeon)."]}}